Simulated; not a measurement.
{"formula": "La3NiPt2", "space_group": "Pnma", "property": "Bader charges", "method": {"name": "r²SCAN, with Bader's analysis of the density", "program": "our DFT code", "known_error": "In our tests on over 100 crystals, our DFT code's and VASP's mean charges of an element differed by 0.01 e in the median, and by about 0.3 e at most, in perchlorates, where our DFT code's match a calculation with all the electrons."}, "notes": ["Sites are numbered by element in the order of the structure's list, and are given only where an element's atoms differ by 0.05 e or more.", "A Bader charge is not an oxidation state: in a salt it's usually smaller, and in an alloy it also counts how the atoms share the space.", "Our own script averages the atoms' charges, and gives any maximum of the density on a bond between two like atoms of a non-metal or metalloid to those atoms.", "Electrons between the atoms, as in an electride, count as an atom's unless the density has a maximum there.", "The values leave out spin–orbit coupling."], "values": {"mean_charges_e": {"La": 1.35, "Ni": -0.64, "Pt": -1.71}, "charges_of_unlike_sites_e": {"La1": 1.41, "La2": 1.28, "La3": 1.36, "Pt1": -1.86, "Pt2": -1.56}, "mean_basin_volumes_Å3": {"La": 23.7, "Ni": 17.5, "Pt": 30.6}}, "structure": {"cell": {"a": 11.939, "b": 4.124, "c": 12.171}, "sites": [["La", "4c", 0.0574, 0.25, 0.1251], ["La", "4c", 0.2153, 0.25, 0.8085], ["La", "4c", 0.3773, 0.25, 0.0563], ["Ni", "4c", 0.1232, 0.25, 0.3736], ["Pt", "4c", 0.3181, 0.25, 0.488], ["Pt", "4c", 0.4881, 0.25, 0.8085]], "relaxed_in": "r²SCAN", "starting_structure": "a calculated one from the Alexandria database"}, "ground_state": {"method": "r²SCAN", "program": "our DFT code", "energy_above_hull_meV_per_atom": 22, "magnetic_order": "none"}, "run_times": {"this_property": ["Our DFT code, r²SCAN single point with Bader charges (24 atoms, 144 k-points): 26 s on 16 vCPUs (AMD EPYC)."]}}